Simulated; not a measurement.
{"fragment": "NiCp(NO)", "formula": "NiC5H5NO", "covered_by": "CH3*, 6 in the cell, or 5.7 a nm²", "abbreviations": {"Cp": "cyclopentadienyl, C5H5"}, "face": "δ-Ni₂Si(100)", "about": "Part of a network of reactions for the thermal atomic layer deposition of Ni2Si on itself. The slab was cut from the crystal at rev-vdW-DF2's lattice (a = 5.016, b = 3.715, c = 7.040 Å), and is 6.9 Å thick, with its lowest 44% of atoms held and Ni outermost. In rev-vdW-DF2 it had the lowest surface energy, by only 1 to 3%, of 57 endings of 9 low-index faces that aren't polar, each in its smallest cell, at chemical potentials midway between those of the film's equilibria with its two neighbouring solids. In rev-vdW-DF2's tests of this slab with Cl, CO and an adatom, a finer k-mesh than the energies' moved an energy of adsorption by up to 0.007 eV (0.5%), a wider cell (where the site was the same) by 0.009 eV (0.7%), and more held layers by 0.07 eV (5.0%), where the percentages are of those energies' mean size. The film is taken to be this form of the crystal, though it may grow in another, or be amorphous.", "method": "Plane-wave PAW DFT in our DFT code. rev-vdW-DF2 made the structures and vibrations, from starts that learned potentials proposed, and r²SCAN+rVV10, optB88-vdW and RPBE are single points on those structures. optB88-vdW is close kin to rev-vdW-DF2, so their agreement shows little. RPBE has no dispersion, so it binds large fragments too weakly, to the slab and to each other. A star marks what is adsorbed. Energies are electronic, with no zero-point energy unless they say so. PET-MAD ran with D3 dispersion. The slab is Ni48Si24, with its lowest 32 atoms held, in a cell of 1.05 nm² by 27.5 Å, with a dipole correction. Its k-mesh is 2×2 shifted for structures and 3×3 for energies, which are extrapolated from a Gaussian smearing of 0.2 eV. Each energy had a search for lower electronic states. rev-vdW-DF2's also tested for a magnet, and the other methods have spin only where it found one. In a bond or a structure the slab's atoms are marked (s) and the layer's (l), and z is from the slab's highest atom under the layer alone. Atoms count as bonded within 1.22 times the sum of their covalent radii plus 0.1 Å, and hollows of different stacking aren't told apart. Wavenumbers are with the slab held still, so by the reduced mass the stretch of a bond to one of its atoms is too low, by up to about half where that atom is much the lighter. The layer is held still too, so the stretch of a heavy atom's bond to one of its light atoms can be several times too low. The layer's copies are spectators, and whatever the equation names is added to them. Every structure has that same count, which stay whole on the slab but are arranged anew, and its energy is taken against the layer alone, as its own search arranged it, which needn't be the lowest way. What is added can squeeze the spectators into the rest of a small cell, which can cost more than on a wide face at this coverage. Only a metal atom that is added, bare or in a complex, may bond to spectators, and not if one of its ligands is their like. Any other bond to one counts as another species, and so as another step. Whether such a layer would form, or last at a process's temperature, isn't tested here.", "the_layer_alone_in_rev-vdW-DF2": {"copies_by_their_bonds": {"C to 1 Ni and 1 Si": 2, "C to 2 Ni; H to 1 Ni": 2, "C to 1 Ni and 1 Si; H to 1 Ni": 2}}, "known_errors": ["Against 9 binding energies of H, O and small molecules on Ru, Rh and Ir, derived from measurements, the mean absolute error was 0.33 eV (29% of the mean size) in rev-vdW-DF2, 0.49 (43%) in r²SCAN+rVV10, 0.33 (29%) in optB88-vdW and 0.29 (25%) in RPBE. In rev-vdW-DF2, all of them were too strong. RPBE's error is mostly that of NH₃ and two alkanes, which it binds too weakly or not at all. In rev-vdW-DF2, 7 differences between them of over 0.2 eV (0.61 on average) were 25% off, and 100% had the right sign. So rev-vdW-DF2 missed our pass mark (0.2 eV and 25%, with differences under 50% off and 85% right in sign). Trends between faces are barely tested. No measured case had a halogen, a precursor or a large ligand, or was on Mo or a compound.", "In all 26 whole reactions that were checked against tabulated enthalpies (of metal halides, carbonyls and RuO₄), all four methods put the way from the gaseous precursor to the film too far uphill, by a mean 1.6 to 1.9 eV a molecule (47% to 57% of the mean size). Their spread doesn't show this error, and how it's shared among the steps is unknown.", "That check is of clean faces. Among spectators only two values were checked, water's binding among O on Ru and CO's barrier to burning among O on Rh (with 0.44 of a layer, against the measured 0.5), and the mean absolute error was 0.18 eV (20% of the mean size) in rev-vdW-DF2, 0.33 (37%) in r²SCAN+rVV10, 0.18 (21%) in optB88-vdW and 0.27 (30%) in RPBE. These are too few for a pass.", "A lower arrangement may exist. A fragment that is no step's reactant has seldom had such a start.", "Of 161 random states and tops on covered faces, a search twice as long from another seed found one lower by over 0.1 eV for 29 (18%), by 1.12 eV at most, and only a higher one for 25. It found one for 1 of the 2 that had none.", "In 14 random cases with no spin in the narrower cells, VASP's r²SCAN+rVV10 gave the saddles' heights over their two ends within 0.008 eV of this program's on average (1.0% of their mean size), and 0.04 eV at worst."], "search": "The learned potential PET-MAD relaxed 56 starts, and then 32 changes to the lowest. The starts brought the free molecule down onto the layer or into a hole in it, or took its poses from the clean face, so a lower form may lie behind a barrier. Another learned potential relaxed the lowest again. DFT relaxed 5 of the proposed structures.", "reaction": "NiCp(NO)(g) → NiCp(NO)*", "its_energy_eV": {"covered": {"rev-vdW-DF2": -1.47, "r²SCAN+rVV10": -1.76, "optB88-vdW": -1.73, "RPBE": 0.43, "range": "2.19 eV, 163% of their mean size (0.29 eV without RPBE)", "signs": "differ, but only by RPBE's"}, "clean": {"rev-vdW-DF2": -2.93, "r²SCAN+rVV10": -3.27, "optB88-vdW": -2.87, "RPBE": -1.34}}, "rise_from_the_clean_face_eV": {"rev-vdW-DF2": 1.47, "r²SCAN+rVV10": 1.51, "optB88-vdW": 1.14, "RPBE": 1.77, "range": "0.63 eV, 43% of their mean size (0.37 eV without RPBE)", "signs": "agree"}, "entrance": "PET-MAD pressed the molecule through the layer onto the slab and lifted it off in several ways, and DFT relaxed only the highest point of the lowest one or two, with the height of its centre held and springs that keep its bonds from stretching far, which can raise it. A point whose layer then moved by over 0.8 Å is passed over, so the easiest way in may be lower. It lay 4.1 Å from the slab, and at -0.16 eV against the free molecule in rev-vdW-DF2. So no clear barrier over the gas was seen, but the potential may hide one further in.", "in_rev-vdW-DF2": {"bonded": "Ni to 2 Ni and 1 Si; C to 1 Ni (×2); N to 1 Ni", "bonded_on_the_clean_face": "Ni to 3 Ni and 2 Si; C to 1 Ni (×4); N to 1 Ni", "bonds_to_the_slab_Å": {"Ni1–Ni(s)": [2.36, 2.45], "Ni1–Si(s)": [2.47], "C4–Ni(s)": [2.14], "C6–Ni(s)": [2.11], "N12–Ni(s)": [1.77]}, "own_bonds_Å": {"Ni1–C2": 2.19, "C2–C4": 1.44, "C4–C6": 1.43, "Ni1–C8": 2.25, "C6–C8": 1.45, "Ni1–C10": 2.01, "C2–C10": 1.43, "C8–C10": 1.42, "Ni1–N12": 1.79, "N12–O13": 1.2}, "bader_charge_e": -0.33, "bader_charges_e": {"Ni1": 0.41, "C2": -0.11, "C4": -0.12, "C6": -0.12, "C8": -0.09, "C10": -0.11, "N12": -0.07, "O13": -0.43}, "work_function_eV": {"the_layer_alone": 3.9, "with_it": 4.37}, "wavenumbers_cm-1": "60 80 119 121 153 165 181 189 256 279 364 372 460 567 579 595 731 760 781 786 817 845 897 967 994 1029 1040 1082 1235 1308 1316 1380 1399 1559 3118 3127 3137 3140 3149", "to_the_nearest_spectators_Å": ["H7–H(l) 1.97", "H7–H(l) 2.02", "H7–H(l) 2.06"], "structure_Å": "Ni1 0.00 0.00 1.47; C2 1.65 -0.23 2.89; H3 2.21 0.65 3.17; C4 2.18 -1.36 2.17; H5 3.25 -1.56 2.04; C6 1.15 -2.36 2.09; H7 1.33 -3.42 1.93; C8 -0.01 -1.82 2.78; H9 -0.93 -2.37 2.95; C10 0.34 -0.57 3.36; H11 -0.27 0.01 4.05; N12 -1.39 1.08 1.80; O13 -2.06 1.33 2.77; Si(s) 0.89 0.71 -0.72; Ni(s) -1.37 1.30 0.04; Ni(s) 1.42 -1.52 0.18; H(l) -0.38 -4.38 1.73; H(l) 3.27 -3.74 2.41; H(l) 1.42 -5.45 1.65"}, "notes": ["NiCp(NO)* is bound differently on the clean face (Ni to 3 Ni and 2 Si; C to 1 Ni (×4); N to 1 Ni), so the two faces' values are of unlike states."], "doubts": ["Some of these results are doubtful; see the notes after them."], "notes_on_the_results": {"doubts": ["NiCp(NO)* on the clean face has a ring that lies on the slab, and holds its Ni by only one carbon, so it's well on the way to splitting."]}, "run_times": ["a search for a fragment's layers with the learned potential PET-MAD (128 atoms): 4,449 s on 16 vCPUs (AMD EPYC).", "anneals by molecular dynamics, and relaxations with a learned potential, and not DFT (96 atoms): 133 s on one shared H100.", "relaxations with a learned potential, and not DFT, 2 runs (96 to 109 atoms): 1 to 2 s each on one shared H100.", "rev-vdW-DF2 relaxation of a slab in our DFT code, 10 runs (96 to 109 atoms): 64 to 332 s each on 16 vCPUs (AMD EPYC, Intel Xeon).", "rev-vdW-DF2 single point on a slab in our DFT code, with a search for lower electronic states, 7 runs (96 to 109 atoms): 70 to 974 s each on 16 vCPUs (AMD EPYC, Intel Xeon).", "a search for a fragment's poses with the learned potential PET-MAD (85 atoms): 647 s on 16 vCPUs (AMD EPYC).", "a search for a fragment's poses among spectators with the learned potential PET-MAD (109 atoms): 1,551 s on 16 vCPUs (Intel Xeon).", "r²SCAN+rVV10 single point on a slab in our DFT code, with a search for lower electronic states, 4 runs (96 to 109 atoms): 240 to 469 s each on 16 vCPUs (Intel Xeon).", "optB88-vdW single point on a slab in our DFT code, with a search for lower electronic states, 4 runs (96 to 109 atoms): 55 to 162 s each on 16 vCPUs (AMD EPYC, Intel Xeon).", "RPBE single point on a slab in our DFT code, with a search for lower electronic states, 4 runs (96 to 109 atoms): 36 to 122 s each on 16 vCPUs (AMD EPYC, Intel Xeon).", "rev-vdW-DF2 force constants of an adsorbate by finite differences in our DFT code, 3 runs (109 atoms): 775 to 980 s each on 16 vCPUs (Intel Xeon).", "rev-vdW-DF2 relaxation with a molecule's height held in our DFT code, with the learned potential PET-MAD choosing the steps, 2 runs (109 atoms): 213 to 478 s each on 16 vCPUs (AMD EPYC, Intel Xeon)."]}